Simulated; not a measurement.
{"formula": "Co(OH)F", "space_group": "R3m", "property": "Bader charges", "method": {"name": "r²SCAN+U+rVV10 (U = 2.3 eV on Co), with Bader's analysis of the density", "program": "our DFT code", "known_error": "In our tests on over 100 crystals, our DFT code's and VASP's mean charges of an element differed by 0.01 e in the median, and by about 0.3 e at most, in perchlorates, where our DFT code's match a calculation with all the electrons."}, "notes": ["A Bader charge is not an oxidation state: in a salt it's usually smaller, and in an alloy it also counts how the atoms share the space.", "Our own script averages the atoms' charges, and gives any maximum of the density on a bond between two like atoms of a non-metal or metalloid to those atoms.", "The remaining notes are on the crystal's structure and ground state.", "In our tests on oxides, the gap in r²SCAN with a U missed measured ones by 0.5 eV on average, and was about as often too wide as too narrow.", "r²SCAN+U+rVV10 can choose the wrong magnetic order, or give one to a crystal that really has none."], "caution": "The crystal's structure or ground state is in some doubt; see the notes after the results.", "structure": {"cell": {"a": 3.162, "c": 14.069}, "sites": [["Co", "3a", 0, 0, 0], ["O", "3a", 0, 0, 0.396], ["H", "3a", 0, 0, 0.4654], ["F", "3a", 0, 0, 0.5861]], "relaxed_in": "r²SCAN+U+rVV10 (U = 2.3 eV on Co)", "starting_structure": "a calculated one from the Alexandria database"}, "values": {"mean_charges_e": {"Co": 1.47, "O": -1.3, "H": 0.64, "F": -0.8}, "mean_basin_volumes_Å3": {"Co": 9.7, "O": 14.6, "H": 1.8, "F": 14.5}}, "ground_state": {"method": "r²SCAN+U+rVV10", "program": "our DFT code", "energy_above_hull_meV_per_atom": 12, "magnetic_order": "antiferromagnetic", "kind_of_order_is_decided_in_this_method": false}, "notes_on_the_results": {"notes": ["The remaining notes are on the crystal's structure and ground state.", "The crystal lies 12 meV per atom above another structure of this formula, one from our own calculations in space group Pmn2_1.", "The magnetic order is undecided, since the lowest states are too close to rank with confidence.", "The gap depends on the order: in r²SCAN+U+rVV10 and on the same k-points, another state, with a net moment of 3.0 μB per formula unit, has a gap that is 0.07 eV narrower."]}, "run_times": {"this_property": ["Our DFT code, r²SCAN+U+rVV10 single point with Bader charges (8 atoms, 675 k-points, spin-polarised): 41 s on 4 vCPUs (Intel Xeon)."]}}